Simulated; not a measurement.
{"formula": "CeEuCo4Si4", "space_group": "P4/mmm", "property": "optical response and colour of a metal", "method": {"name": "r²SCAN", "program": "dft", "known_error": "In our tests on 21 metals, its reflectance near 633 nm missed the measured one by 4 percentage points in the median, but by 19 to 28 in copper, TiN and AuAl₂, and in an earlier test by 38 in VN."}, "notes": ["The spectrum is that of independent particles, without local fields or spin–orbit coupling. The free electrons' damping isn't calculated, but taken as 0.1 eV. The transitions between bands are smeared by 0.1 eV, and their lifetimes, which would smooth peaks and dips, are left out.", "A reflectance is a flat surface's at normal incidence, and the colour is that of its mirror reflection in daylight. They and ε are means over polarisations. The film is free-standing and has that mean ε, and the sunlight is AM1.5G. The sphere is far smaller than the wavelength, and a value for a range is a mean over photon energy.", "These are the figures of the magnetic order that is given, and can change much with that order. The plasma energy and colour can be far off if the moments are false. Correlation, which makes the electrons of a narrow f band heavier, is left out, so the real plasma energies are probably lower. r²SCAN misplaces the f levels of Ce and Eu, so the transitions from or to them are unreliable.", "The lowest plasmon is taken as the first energy at which ε₁ rises through zero with an ε₂ under 2, or under 5 if that zero is sharp. The strongest peak of energy loss can lie far higher. Over 8 eV ε₁ often grazes zero, so the plasmon can be many eV wide, and another zero could have counted. Its energy hasn't been tested against measurement.", "The remaining notes are on the crystal's structure and ground state.", "r²SCAN can give a metal moments that are too large, or that the real one lacks, and can choose the wrong order."], "caution": "The crystal's structure or ground state is in some doubt; see the notes after the results.", "values": {"unscreened_plasma_energy_of_free_electrons_eV": 3.34, "least_unscreened_plasma_energy_over_polarisations_eV": 3.07, "polarisation_of_plasmon_and_onset": "across c", "lowest_plasmon_eV": 16.79, "interband_onset_eV": null, "reflectance_percent": {"450 nm": 36, "550 nm": 47, "633 nm": 50, "650 nm": 51}, "permittivity_at_633_nm": {"ε1": -1.1, "ε2": 15}, "interband_ε2": {"0.5 eV": 74, "0.75 eV": 44, "1 eV": 32, "1.25 eV": 18, "1.5 eV": 16, "2 eV": 14, "3 eV": 8.7, "5 eV": 7.9}, "plasmonic_quality_−ε1/ε2_at_633_nm": 0.07, "colour_CIELAB": {"L*": 74, "a*": 0, "b*": 11, "C*": 11}, "sunlight_absorbed_by_an_opaque_piece_percent": 47, "daylight_through_a_10_nm_film_percent": 35, "width_of_hyperbolic_range_eV": 0.0, "absorption_of_a_small_sphere_in_water_um2_per_um3": {"400 to 700 nm": 20, "700 to 1350 nm": 7.3}, "mean_interband_ε2_from_800_to_2500_nm": 34}, "structure": {"cell": {"a": 3.986, "c": 9.65}, "sites": [["Ce", "1a", 0, 0, 0], ["Eu", "1d", 0.5, 0.5, 0.5], ["Co", "4i", 0, 0.5, 0.2465], ["Si", "2g", 0, 0, 0.3603], ["Si", "2h", 0.5, 0.5, 0.1347]], "relaxed_in": "r²SCAN", "starting_structure": "a calculated one, made by putting other elements into a structure from the Materials Project or the Crystallography Open Database and relaxing it with the learned potential PET-OMat"}, "ground_state": {"method": "r²SCAN", "program": "dft", "energy_above_hull_meV_per_atom": 8, "magnetic_order": "ferrimagnetic", "kind_of_order_is_decided_in_this_method": false}, "notes_on_the_results": {"notes": ["The free electrons' plasma energy is 3.34 eV (3.5 across c and 3.1 along c). The plasmon is given for light polarised across c, where the crystal conducts best. That polarisation's ε₁ first rises through zero at 1.48 eV, but with an ε₂ of 18 that is too damped to count as a plasmon. The lowest zero that is sharp, or has little loss, is the plasmon at 16.79 eV.", "For light polarised across c, the ε₂ of the transitions between bands is already over 1 at 0.3 eV, the lowest energy that is looked at, so no onset is given. A clear window, in which it stays under 1 just above the plasmon, is looked for only where the plasmon lies under 5 eV.", "At 633 nm, depending on the polarisation, it reflects 52% across c and 46% along c, a contrast of 7 points by the unrounded values.", "The absorption of a small sphere of it in water has no strong, clear peak between 0.5 and 5 eV, but rises to 45 μm² per μm³ by 5 eV. The sphere's plasmon needs ε₁ near −3.5 and a small ε₂.", "From 6.57 eV to 7.17 eV, ε₁ is negative for one polarisation and positive for another, and that is the widest of several such stretches. But to count as hyperbolic it has to be larger in size than ε₂ in both, and no such range is 0.05 eV wide. Within that stretch it comes nearest at 6.64 eV, where ε is 0.40 + 8.1i across c and −0.45 + 8.8i along c.", "The remaining notes are on the crystal's structure and ground state.", "r²SCAN leaves the 4f electron of trivalent Ce at the Fermi level, which can make an insulator a metal. A partly filled 4f shell has several states in r²SCAN, and a calculation can end in one that is up to 0.1 eV per atom above the lowest. r²SCAN puts Eu's filled 4f levels too high, which narrows the gap of a compound of divalent Eu or closes it, and its volume can be 5% too small. It also binds trivalent Eu too weakly, by about 0.6 eV for each Eu atom beyond its usual error, in our test against measurement. r²SCAN puts the magnetic metals Cr, Fe and Co too low in energy beside many of their compounds, so one that has been made can seem unstable, most of all where that element is among its competing phases.", "The magnetic order is undecided, since the lowest states are too close to rank with confidence."]}, "run_times": {"this_property": ["r²SCAN single point with independent-particle optics (10 atoms, 800 k-points, 91 empty bands, k·p interpolation between the k-points, spin-polarised): 45 min on 16 vCPUs (Intel Xeon)."]}}